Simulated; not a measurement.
{"formula": "SrSn3Sb4", "space_group": "Pnma", "property": "Mössbauer parameters", "of": {"nucleus": "121Sb"}, "method": {"name": "r²SCAN+rVV10", "program": "dft", "known_error": "In our tests its isomer shifts missed 16 measured ones by 0.5 mm/s on average, and its quadrupole couplings missed 83 measured ones of various elements, three of them Sb's, by 10% in the median."}, "notes": ["The parameters are for atoms at rest. Velocities are for the γ ray of 37.13 keV. The coupling is eQVzz, for the ground level's tabulated quadrupole moment Q of −543 mb (Stone, IAEA, INDC(NDS)-0833, 2021). A site's number counts its element's sites in the structure's order.", "The isomer shift is against InSb, from the density at the nucleus by a straight line that is fitted to the measured shifts of 16 sites. In our tests that line put InSb itself at +0.47 mm/s, and not at zero. How well it ranks similar crystals hasn't been tested.", "Spin–orbit coupling is left out, which can move the gradients at and beside Sn and Sb. In our tests it moved some heavy elements' by next to nothing, and Bi's in Bi₂Se₃ by over half.", "Where the asymmetry is near 1, the signs and Vzz's axis say little."], "caution": "The crystal's structure or ground state is in some doubt; see the notes after the results.", "values": {"sites": {"Sb1": {"isomer_shift_mm_per_s": -0.17, "quadrupole_coupling_mm_per_s": -6.08, "Vzz_1e21_V_per_m2": 13.9, "asymmetry": 0.85, "Vzz_axis": "at 29° to its shortest bond (to Sn)"}, "Sb2": {"isomer_shift_mm_per_s": -1.41, "quadrupole_coupling_mm_per_s": 14.68, "Vzz_1e21_V_per_m2": -33.5, "asymmetry": 0.12, "Vzz_axis": "at 83° to its shortest bond (to Sb)"}, "Sb3": {"isomer_shift_mm_per_s": -0.17, "quadrupole_coupling_mm_per_s": -7.8, "Vzz_1e21_V_per_m2": 17.8, "asymmetry": 0.7, "Vzz_axis": "at 13° to its shortest bond (to Sn)"}, "Sb4": {"isomer_shift_mm_per_s": -1.19, "quadrupole_coupling_mm_per_s": -5.06, "Vzz_1e21_V_per_m2": 11.5, "asymmetry": 0.39, "Vzz_axis": "along b"}}, "mean_isomer_shift_mm_per_s": -0.73}, "structure": {"cell": {"a": 10.132, "b": 4.374, "c": 23.186}, "sites": [["Sr", "4c", 0.0601, 0.25, 0.1308], ["Sn", "4c", 0.2757, 0.25, 0.2501], ["Sn", "4c", 0.3501, 0.25, 0.0117], ["Sn", "4c", 0.46, 0.25, 0.8494], ["Sb", "4c", 0.0366, 0.25, 0.7675], ["Sb", "4c", 0.0712, 0.25, 0.9716], ["Sb", "4c", 0.203, 0.25, 0.5928], ["Sb", "4c", 0.2086, 0.25, 0.3735]], "relaxed_in": "r²SCAN+rVV10", "starting_structure": "a measured one from the Crystallography Open Database"}, "ground_state": {"method": "r²SCAN+rVV10", "program": "dft", "energy_above_hull_meV_per_atom": 0, "magnetic_order": "none"}, "notes_on_the_results": {"notes": ["By Löwdin's projections, Sb1's valence shell holds 1.57 s and 3.50 p electrons, of which the p orbital along the axis of Vzz holds 1.08 electrons, and the two across it 1.21 each on average; Sb2's valence shell holds 1.66 s and 3.32 p electrons, of which the p orbital along the axis of Vzz holds 1.34 electrons, and the two across it 0.99 each on average; Sb3's valence shell holds 1.57 s and 3.50 p electrons, of which the p orbital along the axis of Vzz holds 1.04 electrons, and the two across it 1.23 each on average. These counts move charge from anions to cations, so they compare only between sites with like neighbours, and to about 0.03 electron. In our tests such counts followed large changes of a gradient, but not always those of about 10%. In a few test crystals an s electron was worth about −19 mm/s of shift, and a p electron +1.", "The remaining notes are on the crystal's structure and ground state.", "The ground state's bands, in r²SCAN+rVV10, touch or overlap only slightly, and that functional can close a real gap."]}, "run_times": {"this_property": ["r²SCAN+rVV10 single point with electric field gradients, 2 runs (32 atoms): 40 s (48 k-points) and 55 s (112 k-points) on 16 vCPUs (AMD EPYC).", "r²SCAN+rVV10 single point (32 atoms, 96 k-points): 1.7 min on 16 vCPUs (AMD EPYC).", "Together these used 52 vCPU-minutes."]}}